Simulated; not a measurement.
{"material": "amorphous SiO₂/largely crystalline HfO₂ with an oxide layer of 50% Ge and 50% Ti", "family": "dipole layers between amorphous silica and largely crystalline hafnia", "design": {"dopant": "Ge", "codopant": "Ti", "share": 50}, "added_cations_1e14_per_cm2": {"Ge": 3.63, "Ti": 3.63}, "method": "Learned potentials made this structure. NEP89 quenched the two films, and PET-MAD relaxed them, and then, with every mass set to 25 u, melted the middle of the stack at 5000 K, held it at 3200 K for 4.5 ps, cooled it to 1400 K in 9 ps and then to 100 K, and relaxed it. r²SCAN at 500 eV (PAW, Γ point, dipole correction) then relaxed it for up to 12 steps, towards 0.12 eV/Å. Atoms tagged 0 stayed where the potentials put them, and those tagged 2 moved as one body. The undoped stacks' and crystalline oxides' values were calculated beforehand in the DFT code, with the same PAW files. A threshold shift is the vacuum step of a blank, which is the same stack with a layer of HfO₂, less this stack's.", "check_against_measurements": "This method missed its check: for six elements, differences between mean shifts were 0.32 V off, where 0.25 was allowed and predicting no change gives 0.44. That supports a large change's direction, and not its size. The other quantities are unchecked. No measured shift was compared for Ge. Measured with Ti alone, in other stacks: about +0.25 V for 1 nm of its oxide (Maeng et al., Applied Physics Letters 96, 082905, 2010).", "limits": "There is no silicon channel, gate metal or fixed charge, and the layer was put at the interface by hand. The potentials have no explicit long-range electrostatics. PET-MAD's energies favour large dipoles more than r²SCAN's do, so it probably exaggerates differences between layers. The slab's free faces can set its gap. The melt's height is fixed by an assumed volume for each oxide, which the added thickness mostly repeats.", "note": "This is one small glass. Its step scatters from glass to glass by 0.6 to 1.2 V, depending on the layer, so only the mean of many is a prediction. A state's shares are as the DFT code divides it among the atoms, and another division would give other shares.", "zero_of_the_shifts": "The blank only adds HfO₂ to HfO₂, which should shift nothing, yet its vacuum step lies 0.26 ± 0.05 V from that of the stack with no layer, for an unknown cause. So the zero of these shifts is unsure by about that much, and those from the blank were mostly more negative than the measured ones. This layer's mean shift is negative from the blank and positive from the stack with no layer, so the calculation doesn't show which way it moves a threshold.", "threshold_shift_of_all_cells_V": {"mean": -0.12, "standard_error": 0.07, "cells": 124, "mean_from_the_stack_with_no_layer": 0.134}, "r2SCAN": {"vacuum_step_hafnia_less_silica_eV": -1.218, "slab_gap_eV": 3.451, "highest_filled_state_shares": {"O": 0.95, "Si": 0.0, "Hf": 0.05, "Ge": 0.0, "Ti": 0.0}, "lowest_empty_state_shares": {"O": 0.21, "Si": 0.01, "Hf": 0.01, "Ge": 0.01, "Ti": 0.76}, "threshold_shift_V": -0.427, "largest_force_left_eV_per_angstrom": 0.32, "dopants": {"Ge": {"effective_coordination_number": 3.97, "oxygen_bond_angstrom": 1.751, "share_of_its_oxygens_on_Si": 0.36, "share_of_its_oxygens_on_Hf": 0.21}, "Ti": {"effective_coordination_number": 4.07, "oxygen_bond_angstrom": 1.84, "share_of_its_oxygens_on_Si": 0.33, "share_of_its_oxygens_on_Hf": 0.33}}, "Si_O_Si_bridges": 42, "oxygens_on_one_Si": 12, "O_O_bonds": 0}, "structure_from_the_learned_potentials": {"cell_angstrom": [10.5, 10.5, 29.0], "elements": "O O O O O O Si Si Si O O O Si O Si Si Si Si O O O O O Si O O O Si O O Si O O O Si O O O Si O O Si O O O O O Si Si O Si O O O O O Si O O Si O Si O Si Si Si O O Si O O O O Hf Hf O Hf Hf O O Hf O O O Hf O O O O O O O Hf O Hf O O O O O Hf Hf O O O Hf Hf Hf O Hf O Hf O O O Hf O Hf O O O O O Hf O O O O O Hf O O Hf O Hf O O O Hf O O Hf Hf O O O Ge O Ge O Ti O O Ti O Ti O O Ge O O O O Ge Ti O O O", "tags": "110011000000110100011000011101011011011011000001000010111000010101010111122221121222212121222121212221222112111121121212212111122212111111112212111111111111111111111111", "positions_angstrom": [[0.674, 5.968, 11.788], [3.135, 5.778, 10.918], [2.245, 6.961, 6.001], [9.739, 0.756, 5.214], [1.092, 1.316, 11.25], [7.746, 10.408, 9.526], [4.377, 3.445, 6.782], [8.325, 4.834, 6.562], [2.793, 5.748, 6.929], [3.972, 4.904, 6.15], [1.731, 2.239, 8.852], [9.006, 8.667, 5.542], [4.143, 7.784, 16.418], [2.196, 9.749, 15.372], [6.05, 4.673, 8.79], [8.512, 0.914, 10.549], [5.438, 9.182, 6.618], [8.047, 7.608, 6.339], [8.058, 1.578, 6.985], [6.368, 4.095, 12.637], [4.154, 8.011, 10.52], [2.16, 9.079, 7.751], [0.265, 2.458, 6.791], [9.608, 6.411, 8.573], [4.755, 3.789, 8.342], [6.952, 4.023, 9.969], [4.197, 9.598, 12.809], [1.471, 10.246, 11.066], [3.973, 8.956, 5.943], [8.83, 4.335, 11.893], [6.451, 1.424, 6.862], [9.624, 1.724, 9.675], [4.722, 5.243, 14.52], [10.213, 9.863, 7.421], [10.078, 5.008, 11.103], [0.467, 3.829, 10.451], [1.187, 9.284, 5.344], [5.481, 6.019, 9.498], [6.235, 4.813, 14.112], [9.506, 5.06, 7.675], [9.342, 6.014, 10.08], [2.204, 5.834, 12.255], [5.422, 9.258, 8.261], [1.712, 4.614, 7.401], [3.032, 2.526, 6.668], [6.487, 8.022, 6.212], [5.645, 2.652, 6.15], [3.986, 6.587, 9.758], [9.346, 2.083, 6.124], [3.34, 6.514, 8.241], [2.411, 8.58, 6.215], [6.914, 4.845, 7.409], [3.823, 0.926, 17.93], [8.411, 7.38, 7.948], [0.614, 9.507, 9.891], [9.184, 10.483, 11.679], [0.611, 2.279, 10.047], [0.404, 7.352, 8.344], [8.251, 6.157, 5.625], [1.647, 2.975, 7.423], [6.047, 0.08, 6.059], [4.22, 9.498, 11.149], [5.942, 1.275, 8.395], [7.409, 3.623, 11.472], [10.173, 9.781, 5.8], [6.157, 10.388, 9.205], [8.738, 3.546, 5.641], [5.545, 10.271, 10.687], [0.667, 8.96, 8.365], [7.176, 6.162, 14.16], [2.994, 10.312, 10.533], [6.734, 3.784, 15.265], [0.653, 9.274, 18.028], [2.09, 4.272, 22.254], [9.087, 4.266, 22.26], [0.338, 0.13, 21.962], [0.343, 6.855, 23.355], [7.568, 7.951, 19.721], [5.466, 9.358, 20.017], [7.341, 5.381, 21.975], [7.221, 8.099, 16.602], [7.341, 0.132, 21.969], [5.592, 5.712, 23.786], [0.322, 2.852, 21.771], [3.839, 1.602, 23.355], [9.175, 6.751, 19.975], [2.088, 0.462, 23.772], [10.141, 5.735, 14.109], [5.586, 2.9, 23.739], [2.167, 8.861, 20.143], [2.098, 8.155, 23.718], [3.857, 8.104, 21.766], [0.334, 1.604, 23.354], [0.622, 1.245, 16.536], [3.848, 6.857, 23.354], [9.086, 4.029, 20.155], [9.093, 8.152, 23.732], [5.565, 1.493, 19.819], [2.094, 5.715, 23.778], [2.081, 2.902, 23.721], [5.593, 9.517, 22.25], [0.274, 8.144, 19.609], [9.089, 0.457, 23.78], [3.842, 0.132, 21.96], [5.598, 8.153, 23.73], [7.302, 2.684, 19.58], [5.606, 0.089, 18.293], [5.592, 4.266, 22.263], [10.028, 10.31, 14.25], [3.713, 2.476, 19.511], [2.16, 3.937, 20.024], [5.471, 5.262, 18.555], [5.584, 0.457, 23.778], [8.954, 1.602, 19.377], [1.854, 4.58, 15.94], [7.337, 1.603, 23.362], [5.454, 1.298, 14.662], [9.088, 9.516, 22.253], [1.811, 1.407, 19.215], [9.096, 5.71, 23.784], [3.847, 2.853, 21.774], [8.3, 1.311, 15.603], [3.845, 5.379, 21.97], [1.93, 0.054, 17.392], [9.337, 4.926, 16.462], [5.463, 4.034, 20.137], [6.056, 9.809, 16.178], [9.08, 2.9, 23.738], [7.335, 2.85, 21.777], [2.091, 9.521, 22.246], [9.137, 9.261, 20.177], [0.339, 5.378, 21.969], [3.948, 7.978, 19.704], [10.257, 2.821, 14.469], [0.175, 2.501, 19.681], [7.284, 4.307, 18.336], [2.959, 6.697, 16.154], [8.776, 7.963, 15.445], [2.061, 4.961, 18.133], [0.675, 6.389, 18.515], [0.337, 8.103, 21.769], [7.345, 6.857, 23.361], [9.227, 5.293, 18.508], [7.347, 8.101, 21.772], [6.578, 1.789, 17.614], [2.394, 4.604, 13.312], [10.002, 1.267, 15.216], [7.131, 9.72, 13.601], [8.818, 6.844, 14.112], [2.553, 6.994, 13.446], [5.555, 10.036, 14.385], [9.08, 7.947, 12.769], [0.319, 3.812, 18.188], [2.639, 8.93, 13.877], [5.784, 6.816, 19.774], [6.724, 2.061, 15.81], [7.305, 9.288, 18.198], [7.835, 6.796, 17.948], [2.991, 5.487, 14.778], [4.369, 8.472, 14.947], [1.527, 9.449, 12.484], [5.492, 6.946, 16.832], [7.599, 2.006, 11.369], [8.844, 9.642, 13.153], [0.016, 4.42, 15.304], [3.928, 3.855, 18.013], [3.496, 6.236, 18.867], [3.844, 8.804, 17.69]]}, "structure_after_r2SCAN": {"cell_angstrom": [10.5, 10.5, 29.0], "elements": "O O O O O O Si Si Si O O O Si O Si Si Si Si O O O O O Si O O O Si O O Si O O O Si O O O Si O O Si O O O O O Si Si O Si O O O O O Si O O Si O Si O Si Si Si O O Si O O O O Hf Hf O Hf Hf O O Hf O O O Hf O O O O O O O Hf O Hf O O O O O Hf Hf O O O Hf Hf Hf O Hf O Hf O O O Hf O Hf O O O O O Hf O O O O O Hf O O Hf O Hf O O O Hf O O Hf Hf O O O Ge O Ge O Ti O O Ti O Ti O O Ge O O O O Ge Ti O O O", "tags": "110011000000110100011000011101011011011011000001000010111000010101010111122221121222212121222121212221222112111121121212212111122212111111112212111111111111111111111111", "positions_angstrom": [[0.658, 5.865, 11.573], [3.163, 5.6, 10.774], [2.245, 6.961, 6.001], [9.739, 0.756, 5.214], [1.103, 1.301, 11.247], [7.753, 10.24, 9.435], [4.377, 3.445, 6.782], [8.325, 4.834, 6.562], [2.793, 5.748, 6.929], [3.972, 4.904, 6.15], [1.731, 2.239, 8.852], [9.006, 8.667, 5.542], [4.151, 7.08, 16.058], [2.193, 9.292, 15.265], [6.05, 4.673, 8.79], [8.588, 0.657, 10.478], [5.438, 9.182, 6.618], [8.047, 7.608, 6.339], [8.058, 1.578, 6.985], [6.473, 3.576, 12.692], [4.134, 7.957, 10.501], [2.16, 9.079, 7.751], [0.265, 2.458, 6.791], [9.608, 6.411, 8.573], [4.755, 3.789, 8.342], [6.872, 3.909, 9.968], [4.224, 9.454, 12.765], [1.494, 10.233, 11.063], [3.973, 8.956, 5.943], [8.769, 4.217, 11.793], [6.451, 1.424, 6.862], [9.689, 1.462, 9.595], [4.662, 4.845, 14.027], [10.213, 9.863, 7.421], [9.992, 4.924, 10.998], [0.311, 3.731, 10.307], [1.187, 9.284, 5.344], [5.522, 6.028, 9.483], [6.2, 4.333, 14.102], [9.506, 5.06, 7.675], [9.234, 5.976, 10.043], [2.174, 5.718, 12.059], [5.422, 9.258, 8.261], [1.712, 4.614, 7.401], [3.032, 2.526, 6.668], [6.487, 8.022, 6.212], [5.645, 2.652, 6.15], [4.006, 6.543, 9.732], [9.346, 2.083, 6.124], [3.34, 6.514, 8.241], [2.411, 8.58, 6.215], [6.914, 4.845, 7.409], [3.914, -0.057, 17.683], [8.411, 7.38, 7.948], [0.64, 9.501, 9.88], [9.2, 10.18, 11.625], [0.587, 2.183, 10.002], [0.404, 7.352, 8.344], [8.251, 6.157, 5.625], [1.647, 2.975, 7.423], [6.047, 0.08, 6.059], [4.244, 9.446, 11.118], [5.942, 1.275, 8.395], [7.426, 3.378, 11.392], [10.173, 9.781, 5.8], [6.158, 10.372, 9.19], [8.738, 3.546, 5.641], [5.555, 10.25, 10.67], [0.667, 8.96, 8.365], [7.249, 5.631, 14.198], [3.017, 10.284, 10.535], [6.32, 3.432, 15.441], [0.762, 8.218, 17.752], [2.162, 3.091, 21.934], [9.159, 3.085, 21.94], [0.41, -1.05, 21.643], [0.416, 5.674, 23.036], [7.584, 6.764, 19.418], [5.534, 8.194, 19.741], [7.413, 4.2, 21.656], [7.24, 6.986, 16.291], [7.413, -1.049, 21.649], [5.665, 4.531, 23.467], [0.395, 1.671, 21.452], [3.912, 0.422, 23.035], [9.209, 5.595, 19.527], [2.16, -0.718, 23.452], [10.188, 5.056, 13.804], [5.659, 1.719, 23.42], [2.236, 7.705, 19.841], [2.17, 6.974, 23.399], [3.929, 6.924, 21.447], [0.407, 0.423, 23.034], [0.428, 0.37, 16.651], [3.92, 5.676, 23.035], [9.097, 2.892, 19.804], [9.166, 6.972, 23.412], [5.636, 0.331, 19.589], [2.166, 4.535, 23.458], [2.154, 1.721, 23.402], [5.666, 8.336, 21.931], [0.345, 7.033, 19.267], [9.162, -0.724, 23.46], [3.915, -1.049, 21.641], [5.67, 6.973, 23.41], [7.379, 1.488, 19.294], [5.651, -1.042, 18.027], [5.665, 3.086, 21.943], [9.809, 9.631, 14.315], [3.865, 1.394, 19.226], [2.289, 2.878, 19.749], [5.622, 4.188, 18.122], [5.657, -0.724, 23.458], [9.035, 0.4, 19.198], [2.058, 3.764, 15.706], [7.41, 0.422, 23.042], [5.652, 0.709, 14.907], [9.161, 8.336, 21.933], [1.911, 0.348, 19.056], [9.168, 4.529, 23.464], [3.92, 1.672, 21.454], [8.406, 1.251, 15.349], [3.917, 4.198, 21.65], [1.918, -0.84, 17.251], [9.575, 3.963, 16.093], [5.631, 2.919, 19.746], [6.275, 8.807, 15.923], [9.153, 1.72, 23.418], [7.408, 1.669, 21.457], [2.164, 8.34, 21.927], [9.183, 8.067, 19.863], [0.412, 4.197, 21.65], [4.019, 6.852, 19.377], [10.712, 1.961, 14.281], [0.202, 1.369, 19.366], [7.392, 2.959, 17.803], [2.822, 6.206, 15.692], [8.993, 7.107, 15.43], [2.149, 3.846, 17.937], [0.771, 5.285, 18.22], [0.41, 6.922, 21.45], [7.418, 5.676, 23.042], [9.281, 4.134, 18.14], [7.419, 6.921, 21.452], [6.795, 0.551, 17.453], [2.228, 4.435, 13.107], [10.042, 0.624, 15.188], [7.084, 9.258, 13.287], [8.964, 6.25, 13.941], [2.526, 6.949, 13.027], [5.653, 9.497, 14.339], [9.056, 7.443, 12.656], [0.378, 2.743, 17.93], [2.659, 8.663, 13.676], [5.798, 5.644, 19.479], [6.833, 1.662, 15.971], [7.318, 8.079, 17.943], [7.607, 5.484, 17.614], [3.031, 4.824, 14.624], [4.347, 8.01, 14.727], [1.492, 9.438, 12.457], [5.385, 6.064, 16.367], [7.699, 1.792, 11.237], [8.802, 9.16, 12.978], [0.253, 3.673, 14.882], [4.054, 2.763, 17.702], [3.612, 5.197, 18.351], [3.968, 7.909, 17.472]]}, "run_times": ["melt and quench of 2 cells with the learned potential PET-MAD, 64 runs (168 atoms): 2,103 to 5,665 s each on 4 vCPUs (AMD EPYC, Intel Xeon).", "r²SCAN relaxation, 126 runs (168 atoms): 106 to 608 s each on 16 vCPUs (AMD EPYC, Intel Xeon).", "HSE06 single point, 4 runs (168 atoms): 455 to 755 s each on 16 vCPUs (AMD EPYC)."]}